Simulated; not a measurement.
{"formula": "Cs2Rb3InBr6", "space_group": "C2/m", "property": "Bader charges", "method": {"name": "r²SCAN+rVV10, with Bader's analysis of the density", "program": "our DFT code", "known_error": "In our tests on over 100 crystals, our DFT code's and VASP's mean charges of an element differed by 0.01 e in the median, and by about 0.3 e at most, in perchlorates, where our DFT code's match a calculation with all the electrons."}, "notes": ["A Bader charge is not an oxidation state: in a salt it's usually smaller, and in an alloy it also counts how the atoms share the space.", "Our own script averages the atoms' charges, and gives any maximum of the density on a bond between two like atoms of a non-metal or metalloid to those atoms.", "The remaining notes are on the crystal's structure and ground state.", "The gap of a halide in r²SCAN+rVV10 is typically 25 to 35% too narrow, by our tests."], "structure": {"cell": {"a": 21.387, "b": 4.889, "c": 9.83, "beta": 103.87}, "sites": [["Cs", "4i", 0.3355, 0, 0.1704], ["Rb", "2a", 0, 0, 0], ["Rb", "4i", 0.332, 0, 0.6643], ["In", "2c", 0, 0, 0.5], ["Br", "4i", 0.1633, 0, 0.093], ["Br", "4i", 0.1628, 0, 0.5693], ["Br", "4i", 0.4949, 0, 0.7395]], "relaxed_in": "r²SCAN+rVV10", "starting_structure": "a calculated one from the Alexandria database"}, "values": {"mean_charges_e": {"Cs": 0.83, "Rb": 0.84, "In": 0.72, "Br": -0.82}, "mean_basin_volumes_Å3": {"Cs": 39.8, "Rb": 29.8, "In": 35.2, "Br": 47.3}}, "ground_state": {"method": "r²SCAN+rVV10", "program": "our DFT code", "energy_above_hull_meV_per_atom": 45, "magnetic_order": "none"}, "notes_on_the_results": {"notes": ["The basins leave out 2% of the cell, where the density is under 0.001 electrons per bohr³."]}, "run_times": {"this_property": ["Our DFT code, r²SCAN+rVV10 single point with Bader charges (12 atoms, 96 k-points): 16 s on 16 vCPUs (Intel Xeon)."]}}